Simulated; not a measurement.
{"formula": "LaNi2Cu2", "space_group": "I4/mmm", "property": "plasma frequency and Fermi velocity", "method": {"name": "r²SCAN", "program": "The DFT code and BoltzTraP2 26.3.1", "known_error": "In our tests on 28 metals, its plasma frequencies missed the measured ones by 13% in the median and were mostly too high, most of all in the magnets Fe and FeSn, at 1.7 and 2.6 times the measured."}, "notes": ["BoltzTraP2 interpolated the bands from 264 irreducible k-points. The sums over the Fermi surface are at 300 K, without spin–orbit coupling. The plasma frequency is Drude's, unscreened. All electrons are taken to have one mean free path λ, which isn't calculated. Correlations that make electrons heavier are left out."], "values": {"plasma_frequency_eV": 4.07, "rms_fermi_velocity_1e5_m_per_s": 4.73, "resistivity_times_mean_free_path_1e-16_ohm_m2": 14.9, "lowest_plasma_frequency_eV": 3.71, "highest_plasma_frequency_eV": 4.24, "resistivity_times_mean_free_path_along_best_axis_1e-16_ohm_m2": 14.0, "resistivity_times_mean_free_path_along_worst_axis_1e-16_ohm_m2": 17.2}, "structure": {"cell": {"a": 3.876, "c": 10.557}, "sites": [["La", "2a", 0, 0, 0], ["Ni", "4e", 0, 0, 0.3893], ["Cu", "4d", 0, 0.5, 0.25]], "relaxed_in": "r²SCAN", "starting_structure": "a calculated one from the Open Quantum Materials Database"}, "ground_state": {"method": "r²SCAN", "program": "dft", "energy_above_hull_meV_per_atom": 98, "magnetic_order": "none"}, "notes_on_the_results": {"notes": ["The plasma frequency is 4.24 eV in the ab plane and 3.71 along c, with a root mean square of 4.07. On their own k-mesh, these sums have 0.45 states per eV and atom at the Fermi level.", "The resistivity times λ is 14.0 × 10⁻¹⁶ Ω m² in the ab plane and 17.2 along c, with a harmonic mean of 14.9."]}, "run_times": {"this_property": ["r²SCAN single point with band energies, 3 runs (5 atoms, 576 k-points): from 13 s (bands at 89 k-points) to 29 s (bands at 320 k-points) on 4 vCPUs (Intel Xeon), summing to 62 s.", "BoltzTraP2, band interpolation and Boltzmann transport, 2 runs (5 atoms, 5 bands): 5 s (89 irreducible k-points) and 5 s (264 irreducible k-points) on 4 vCPUs (AMD EPYC).", "Together these used 4.8 vCPU-minutes."]}}